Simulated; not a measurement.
{"formula": "CsO2", "space_group": "I4/mmm", "property": "relaxed structure and ground state", "method": {"name": "r²SCAN+D3", "program": "dft", "in_general": "The crystal is relaxed with density functional theory in a plane-wave PAW code, using r²SCAN+D3, with spin. That is r²SCAN, a meta-GGA functional, with the D3(BJ) correction for dispersion forces. DFT starts from a learned potential's guess (PET-MAD or PET-OMat) where that lies near the starting structure, and from the starting structure too where the guess goes far. A few collinear magnetic orders are tried wherever a moment survives, and the relaxation keeps the starting symmetry unless such an order lowers it. All this is at 0 K, for perfectly ordered crystals, without zero-point energy, spin–orbit coupling or a Hubbard U. D3 adds an attraction between pairs of atoms, whose strength goes by their elements and their numbers of neighbours. It is used with Becke–Johnson damping and without its three-body term. D4 has one, but its pair terms differ too, since they depend on charges and have other fitted numbers. In the binding between layers, chains or molecules, that difference outweighed the triples in about half of 38 crystals that we compared. For some elements the pairs' strength can change abruptly with the number of neighbours, which put steps of up to 75 meV per atom in the energies of their measured crystals as we scaled the cells. Such steps turned up with Cr, Mn, Fe, Co, Ni, Ge, Mo, Tc, Ru, Pd, In, Sn, W, Re, Tl and Pb, though seldom with some of them."}, "values": {"volume_Å3_per_atom": 23.63, "density_g_per_cm3": 3.86, "formation_energy_eV_per_atom": -0.983, "band_gap_eV": 0.27, "least_direct_gap_eV": 0.27, "magnetic_order": "antiferromagnetic", "net_spin_moment_μB_per_formula_unit": 0.0, "largest_atomic_spin_moment_μB": 0.31}, "structure": {"cell": {"a": 4.381, "c": 7.385}, "sites": [["Cs", "2a", 0, 0, 0], ["O", "4e", 0, 0, 0.4099]], "relaxed_in": "r²SCAN+D3", "starting_structure": "a calculated one from the Materials Project", "before_relaxation": {"space_group": "I4/mmm", "cell": {"a": 4.366, "c": 7.254}, "sites": [["Cs", "2a", 0, 0, 0], ["O", "4e", 0, 0, 0.4077]]}}, "notes_on_the_results": {"notes": ["Relaxed CsO₂: space group I4/mmm, 3 atoms in the primitive cell, 23.63 Å³ per atom, 3.86 g/cm³", "Neighbours: Cs has 10 O (2 at 3.03 and 8 at 3.17 Å). O has 1 O at 1.33 Å and 5 Cs (1 at 3.03 and 4 at 3.17 Å).", "Formation energy: −0.983 eV per atom, from bcc Cs (space group Im-3m) and O₂ molecules.", "Magnetism: antiferromagnetic, with no net moment. Spins are parallel out to 1.33 Å, and opposed in half of the O–O pairs at 3.90 Å and in all at 4.38 Å. The spins form alternating (110) layers, 3.1 Å apart. The moments within atomic spheres, whose radii are about 0.4 of each atom's shortest bond and so grow with it, are O ±0.31 μB.", "This is the lowest state found from six collinear starts. On the structure relaxed from parallel spins, rougher runs with fewer k-points give the states these energies in meV per O, by the share of O–O pairs that are opposed: this order (half at 3.83 Å, all at 4.34 Å and none at 5.90 Å), −22; parallel, 0; half at 3.83 Å, all at 4.34 Å and all at 5.90 Å, +19.4; half at 3.83 Å, half at 4.34 Å and all at 5.90 Å, +20. With each relaxed and with the full k-points, this state lies 25 meV per O below parallel spins. The list leaves out further states, from +47 up.", "This order strains the crystal by up to 2.5%, which is averaged out in the structure above.", "Band gap (r²SCAN+D3): 0.27 eV, direct. That is in the zone of the magnetic cell, which is twice as large as the crystal's primitive cell and folds its bands."]}, "run_times": {"this_calculation": ["r²SCAN+D3 single point, 10 runs: from 1 s (3 atoms, 245 k-points, light settings) to 94 s (6 atoms, 640 k-points, spin-polarised) on 4 vCPUs (Intel Xeon), summing to 3.0 min.", "r²SCAN+D3 single point (6 atoms, 640 k-points, spin-polarised): 33 s on 16 vCPUs (AMD EPYC).", "r²SCAN+D3 relaxation (3 atoms, 600 k-points, spin-polarised, 4 steps): 23 s on 4 vCPUs (Intel Xeon).", "r²SCAN+D3 relaxation, 5 runs (spin-polarised): from 11 s (3 atoms, 15×15×15 k-mesh, 3 steps) to 2.5 min (6 atoms, 288 k-points, 6 steps) on 16 vCPUs (AMD EPYC), summing to 5.2 min.", "r²SCAN+D3 single point with band energies, 2 runs (6 atoms, 640 k-points, spin-polarised): 10 s (bands at 32 k-points) and 11 s (bands at 173 k-points) on 16 vCPUs (AMD EPYC).", "s-dftd3, D3 dispersion energies at several volumes (3 atoms): 1 s on 4 vCPUs (Intel Xeon).", "Together these used 1.8 vCPU-hours."]}}